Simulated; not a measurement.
{"formula": "Tl3Y(BO3)2", "space_group": "P-3m1", "property": "effective masses", "method": {"name": "r²SCAN without spin–orbit coupling or phonons, as the bare bands' conductivity masses, averaged over each edge's carriers at 300 K", "program": "The DFT code and BoltzTraP2 26.3.1", "known_error": "Without spin–orbit coupling, masses in compounds of Tl, Pb, Bi, Po or At can be far off, and in our tests on two lead chalcogenides were about four times the measured ones or more."}, "notes": ["A carrier's mass is the harmonic mean over directions.", "The distance to the next band is the least at one k-point, among the states within 0.1 eV of the edge.", "Spin–orbit coupling on its heavy atoms can change the masses markedly.", "Values are capped at 50 mₑ. A heavier mass is only rough, and the interpolation's noise can make it far too light.", "Coordinates of k are in the reciprocal axes of the conventional cell.", "The remaining notes are on the crystal's structure and ground state.", "The gap in r²SCAN is typically 20 to 30% too narrow, by our tests.", "With spin–orbit coupling a gap in r²SCAN is usually too narrow, so it needn't be nearer the real one than the gap without."], "caution": "Some of these results are doubtful; see the notes after them.", "structure": {"cell": {"a": 5.467, "c": 7.365}, "sites": [["Tl", "1a", 0, 0, 0], ["Tl", "2d", "1/3", "2/3", 0.2086], ["Y", "1b", 0, 0, 0.5], ["B", "2d", "1/3", "2/3", 0.686], ["O", "6i", 0.1878, 0.8122, 0.6868]], "relaxed_in": "r²SCAN", "starting_structure": "a calculated one from the Alexandria database"}, "values": {"electron_mass_mₑ": 0.85, "electron_masses_by_direction_mₑ": {"in the ab plane": 1.1, "along c": 0.56}, "electron_density_of_states_mass_mₑ": 4.1, "effective_density_of_conduction_states_at_300_K_per_cm3": 2.1e+20, "conduction_bottom_at": "near k = (0.32, 0.03, 0.42)", "distance_to_the_next_conduction_band_eV": 0.03, "hole_mass_mₑ": 2.8, "hole_masses_by_direction_mₑ": {"in the ab plane": 1.9, "along c": "over 50"}, "hole_density_of_states_mass_mₑ": 4.6, "effective_density_of_valence_states_at_300_K_per_cm3": 2.5e+20, "valence_top_at": "Γ", "distance_to_the_next_valence_band_eV": 0.18}, "ground_state": {"method": "r²SCAN", "program": "dft", "energy_above_hull_meV_per_atom": 43, "magnetic_order": "none"}, "notes_on_the_results": {"notes": ["Holes, whose edge lies at Γ: 1.88 mₑ in the ab plane and 1400 along c, with a harmonic mean of 2.82. Their density-of-states mass, with all bands and valleys, is 4.58 mₑ. At the edge's own wavevector, the next band lies 0.19 eV lower. Among the states within 0.1 eV of the edge, that vertical distance falls to about 0.18 eV.", "HSE06 puts the valence top at L, so the holes' masses may differ from these."]}, "run_times": {"this_property": ["r²SCAN single point with band energies, 2 runs (12 atoms, 75 k-points): 8 s (bands at 1 k-point) and 12 s (bands at 38 k-points) on 4 vCPUs (Intel Xeon).", "r²SCAN single point with band energies, 5 runs (12 atoms, 75 k-points): from 11 s (bands at 261 k-points) to 15 s (bands at 320 k-points) on 16 vCPUs (Intel Xeon), summing to 65 s.", "BoltzTraP2, band interpolation and Boltzmann transport (12 atoms, 5 bands, 574 irreducible k-points): 15 s on 4 vCPUs (Intel Xeon).", "Together these used 20 vCPU-minutes."]}}